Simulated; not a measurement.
{"series": "Ions by the loss of Cl from RhCl2X, in the gas", "what_changes": "the ligand X", "about": "These values are gathered from the members' own records, and the series may have further members that aren't given here. A pair of members is compared in the methods that have both. The methods disagree on it if two put it in opposite orders, each by more than any stated margin, and it's otherwise too close to tell if one is within that margin. Signs are counted likewise. A percentage is null where the mean size is within the margin. Agreement between methods doesn't show that they're right.", "quantities": [{"quantity": "the threshold at 0 K of dissociative attachment, with the electron on what is lost, in eV", "methods_and_checks": ["A threshold is the least energy that an electron has to bring for the parts at rest, with no barrier or resonance calculated, and a negative one means that the step gives out energy. Single points in PySCF, in a triple-zeta basis with diffuse functions (quadruple zeta for CCSD(T)), on ωB97X-D3(BJ) structures, with a shared spin–orbit shift and, unless the value is vertical, zero-point energy. A member may never have been made. Each ion has the lowest form that any start reached. Other isomers weren't searched for, and may lie lower. Thresholds of attachment aren't checked against measurements."], "members": [{"member": "e⁻ + RhHCl2 → RhHCl + Cl⁻ (X = H)", "note": "The methods disagree on the spin of RhHCl2: the singlet is lower in B2GP-PLYP-D3(BJ), by up to 0.03 eV. The relaxed RhHCl2 is taken as the triplet in every method.", "ωB97M-V": -0.74, "PBE0-D3(BJ)": -0.48, "r²SCAN-D4": -0.2, "B2GP-PLYP-D3(BJ)": -0.65, "CCSD(T)": -0.56}, {"member": "e⁻ + RhMeCl2 → RhMeCl + Cl⁻ (X = Me)", "note": "The methods disagree on the spin of RhMeCl2: the singlet is lower in B2GP-PLYP-D3(BJ), by up to 0.07 eV. The relaxed RhMeCl2 is taken as the triplet in every method.", "ωB97M-V": -0.73, "PBE0-D3(BJ)": -0.48, "r²SCAN-D4": -0.19, "B2GP-PLYP-D3(BJ)": -0.64, "CCSD(T)": -0.5}, {"member": "e⁻ + RhFCl2 → RhFCl + Cl⁻ (X = F)", "ωB97M-V": -1.71, "PBE0-D3(BJ)": -1.4, "r²SCAN-D4": -0.98, "B2GP-PLYP-D3(BJ)": -1.5, "CCSD(T)": -1.5}, {"member": "e⁻ + RhCl3 → RhCl2 + Cl⁻ (X = Cl)", "note": "The methods disagree on the spin of RhCl3: the triplet is lower in PBE0-D3(BJ) and r²SCAN-D4, by up to 0.24 eV. The relaxed RhCl3 is taken as the singlet in every method. The methods disagree on the spin of RhCl3: the quintet is lower in r²SCAN-D4, by up to 0.02 eV. The relaxed RhCl3 is taken as the singlet in every method.", "ωB97M-V": -1.65, "PBE0-D3(BJ)": -1.52, "r²SCAN-D4": -1.26, "B2GP-PLYP-D3(BJ)": -1.27, "CCSD(T)": -1.46}, {"member": "e⁻ + RhCl2Br → RhClBr + Cl⁻ (X = Br)", "note": "The methods disagree on the spin of RhCl2Br: the triplet is lower in PBE0-D3(BJ) and r²SCAN-D4, by up to 0.27 eV. The relaxed RhCl2Br is taken as the singlet in every method. The methods disagree on the spin of RhCl2Br: the quintet is lower in r²SCAN-D4, by up to 0.03 eV. The relaxed RhCl2Br is taken as the singlet in every method.", "ωB97M-V": -1.56, "PBE0-D3(BJ)": -1.44, "r²SCAN-D4": -1.19, "B2GP-PLYP-D3(BJ)": -1.13, "CCSD(T)": -1.34}, {"member": "e⁻ + RhCl2(NH2) → RhCl(NH2) + Cl⁻ (X = NH2, amido)", "note": "The methods disagree on the spin of RhCl2(NH2): the triplet is lower in ωB97M-V, by up to 0.02 eV. The relaxed RhCl2(NH2) is taken as the singlet in every method. The methods disagree on the spin of RhCl(NH2): the quartet is lower in PBE0-D3(BJ) and r²SCAN-D4, by up to 0.05 eV. The relaxed RhCl(NH2) is taken as the doublet in every method.", "ωB97M-V": -0.94, "PBE0-D3(BJ)": -0.64, "r²SCAN-D4": -0.38, "B2GP-PLYP-D3(BJ)": -0.5, "CCSD(T)": -0.59}, {"member": "e⁻ + RhCl2(OH) → RhCl(OH) + Cl⁻ (X = OH, hydroxo)", "note": "The methods disagree on the spin of RhCl2(OH): the triplet is lower in r²SCAN-D4, by up to 0.03 eV. The relaxed RhCl2(OH) is taken as the singlet in every method.", "ωB97M-V": -1.34, "PBE0-D3(BJ)": -1.17, "r²SCAN-D4": -0.86, "B2GP-PLYP-D3(BJ)": -1.06, "CCSD(T)": -1.12}], "agreement": {"margin": 0.05, "all methods": {"on_each_member's_sign": {"agree": 7, "disagree": 0}, "on_each_pair's_order": {"agree": 16, "disagree": 4, "too_close_to_tell": 1}}, "PBE0-D3(BJ) against ωB97M-V": {"on_each_member's_sign": {"agree": 7, "disagree": 0}, "on_each_pair's_order": {"agree": 18, "disagree": 1, "too_close_to_tell": 2}, "mean_difference": 0.22, "mean_absolute_difference_as_percent_of_the_mean_size": 17.8, "mean_absolute_difference_in_changes_between_members_as_percent_of_their_mean_size": 18.6}, "r²SCAN-D4 against ωB97M-V": {"on_each_member's_sign": {"agree": 7, "disagree": 0}, "on_each_pair's_order": {"agree": 18, "disagree": 2, "too_close_to_tell": 1}, "mean_difference": 0.516, "mean_absolute_difference_as_percent_of_the_mean_size": 41.6, "mean_absolute_difference_in_changes_between_members_as_percent_of_their_mean_size": 27.5}, "B2GP-PLYP-D3(BJ) against ωB97M-V": {"on_each_member's_sign": {"agree": 7, "disagree": 0}, "on_each_pair's_order": {"agree": 18, "disagree": 2, "too_close_to_tell": 1}, "mean_difference": 0.274, "mean_absolute_difference_as_percent_of_the_mean_size": 22.1, "mean_absolute_difference_in_changes_between_members_as_percent_of_their_mean_size": 35.3}, "CCSD(T) against ωB97M-V": {"on_each_member's_sign": {"agree": 7, "disagree": 0}, "on_each_pair's_order": {"agree": 18, "disagree": 0, "too_close_to_tell": 3}, "mean_difference": 0.229, "mean_absolute_difference_as_percent_of_the_mean_size": 18.5, "mean_absolute_difference_in_changes_between_members_as_percent_of_their_mean_size": 11.2}}}, {"quantity": "the threshold at 0 K of dissociative ionisation, in eV", "methods_and_checks": ["A threshold is the least energy that an electron has to bring for the parts at rest, with no barrier or resonance calculated, and a negative one means that the step gives out energy. Single points in PySCF, in a triple-zeta basis with diffuse functions (quadruple zeta for CCSD(T)), on ωB97X-D3(BJ) structures, with a shared spin–orbit shift and, unless the value is vertical, zero-point energy. A member may never have been made. Each ion has the lowest form that any start reached. Other isomers weren't searched for, and may lie lower. The check that follows covers only the members that are marked as within it. On 16 measured thresholds of dissociative ionisation (of halomethanes, three hydrides and three carbonyls), ωB97M-V is off by a mean of 0.25 eV (2.1%), which passes the limit of 3% that was set beforehand, as do its trends."], "members": [{"member": "e⁻ + RhHCl2 → RhHCl⁺ (rearranged) + Cl + 2 e⁻ (X = H)", "note": "RhHCl⁺ has 1 stretched or broken Rh–H bond (3.03 Å) and 1 new Cl–H contact at a bonding distance (1.29 Å). So this value isn't comparable with an intact ion's. The methods disagree on the spin of RhHCl2: the singlet is lower in B2GP-PLYP-D3(BJ), by up to 0.03 eV. The relaxed RhHCl2 is taken as the triplet in every method. CCSD(T) is unsure, since its triples move it by 0.63 eV for this value.", "ωB97M-V": 10.71, "PBE0-D3(BJ)": 11.06, "r²SCAN-D4": 11.7, "B2GP-PLYP-D3(BJ)": 10.81, "CCSD(T)": 11.04}, {"member": "e⁻ + RhMeCl2 → RhMeCl⁺ + Cl + 2 e⁻ (X = Me)", "note": "The methods disagree on the spin of RhMeCl2: the singlet is lower in B2GP-PLYP-D3(BJ), by up to 0.07 eV. The relaxed RhMeCl2 is taken as the triplet in every method.", "ωB97M-V": 11.64, "PBE0-D3(BJ)": 11.66, "r²SCAN-D4": 11.86, "B2GP-PLYP-D3(BJ)": 11.62, "CCSD(T)": 11.73}, {"member": "e⁻ + RhFCl2 → RhFCl⁺ + Cl + 2 e⁻ (X = F)", "note": "The methods disagree on the spin of RhFCl⁺: the quintet is lower in r²SCAN-D4, by up to 0.16 eV. The relaxed RhFCl⁺ is taken as the triplet in every method.", "ωB97M-V": 12.46, "PBE0-D3(BJ)": 12.56, "r²SCAN-D4": 12.82, "B2GP-PLYP-D3(BJ)": 12.44, "CCSD(T)": 12.57}, {"member": "e⁻ + RhCl3 → RhCl2⁺ + Cl + 2 e⁻ (X = Cl)", "note": "The methods disagree on the spin of RhCl3: the triplet is lower in PBE0-D3(BJ) and r²SCAN-D4, by up to 0.24 eV. The relaxed RhCl3 is taken as the singlet in every method. The methods disagree on the spin of RhCl3: the quintet is lower in r²SCAN-D4, by up to 0.02 eV. The relaxed RhCl3 is taken as the singlet in every method. Its own record has more doubts.", "ωB97M-V": 12.28, "PBE0-D3(BJ)": 12.0, "r²SCAN-D4": 11.99, "B2GP-PLYP-D3(BJ)": 12.15, "CCSD(T)": 12.19}, {"member": "e⁻ + RhCl2Br → RhClBr⁺ + Cl + 2 e⁻ (X = Br)", "note": "The methods disagree on the spin of RhCl2Br: the triplet is lower in PBE0-D3(BJ) and r²SCAN-D4, by up to 0.27 eV. The relaxed RhCl2Br is taken as the singlet in every method. The methods disagree on the spin of RhCl2Br: the quintet is lower in r²SCAN-D4, by up to 0.03 eV. The relaxed RhCl2Br is taken as the singlet in every method. Its own record has more doubts.", "ωB97M-V": 11.98, "PBE0-D3(BJ)": 11.89, "r²SCAN-D4": 11.99, "B2GP-PLYP-D3(BJ)": 12.13, "CCSD(T)": 11.97}, {"member": "e⁻ + RhCl2(NH2) → RhCl(NH2)⁺ + Cl + 2 e⁻ (X = NH2, amido)", "note": "The methods disagree on the spin of RhCl2(NH2): the triplet is lower in ωB97M-V, by up to 0.02 eV. The relaxed RhCl2(NH2) is taken as the singlet in every method.", "ωB97M-V": 11.44, "PBE0-D3(BJ)": 11.47, "r²SCAN-D4": 11.61, "B2GP-PLYP-D3(BJ)": 11.85, "CCSD(T)": 11.65}, {"member": "e⁻ + RhCl2(OH) → RhCl(OH)⁺ + Cl + 2 e⁻ (X = OH, hydroxo)", "note": "The methods disagree on the spin of RhCl2(OH): the triplet is lower in r²SCAN-D4, by up to 0.03 eV. The relaxed RhCl2(OH) is taken as the singlet in every method.", "ωB97M-V": 12.04, "PBE0-D3(BJ)": 11.99, "r²SCAN-D4": 12.08, "B2GP-PLYP-D3(BJ)": 12.02, "CCSD(T)": 12.06}], "agreement": {"margin": 0.05, "all methods": {"on_each_member's_sign": {"agree": 7, "disagree": 0}, "on_each_pair's_order": {"agree": 16, "disagree": 4, "too_close_to_tell": 1}}, "PBE0-D3(BJ) against ωB97M-V": {"on_each_member's_sign": {"agree": 7, "disagree": 0}, "on_each_pair's_order": {"agree": 20, "disagree": 0, "too_close_to_tell": 1}, "mean_difference": 0.0114, "mean_absolute_difference_as_percent_of_the_mean_size": 1.1, "mean_absolute_difference_in_changes_between_members_as_percent_of_their_mean_size": 32.1}, "r²SCAN-D4 against ωB97M-V": {"on_each_member's_sign": {"agree": 7, "disagree": 0}, "on_each_pair's_order": {"agree": 18, "disagree": 2, "too_close_to_tell": 1}, "mean_difference": 0.214, "mean_absolute_difference_as_percent_of_the_mean_size": 2.5, "mean_absolute_difference_in_changes_between_members_as_percent_of_their_mean_size": 64.4}, "B2GP-PLYP-D3(BJ) against ωB97M-V": {"on_each_member's_sign": {"agree": 7, "disagree": 0}, "on_each_pair's_order": {"agree": 18, "disagree": 2, "too_close_to_tell": 1}, "mean_difference": 0.0671, "mean_absolute_difference_as_percent_of_the_mean_size": 1.0, "mean_absolute_difference_in_changes_between_members_as_percent_of_their_mean_size": 28.4}, "CCSD(T) against ωB97M-V": {"on_each_member's_sign": {"agree": 7, "disagree": 0}, "on_each_pair's_order": {"agree": 21, "disagree": 0}, "mean_difference": 0.0943, "mean_absolute_difference_as_percent_of_the_mean_size": 1.0, "mean_absolute_difference_in_changes_between_members_as_percent_of_their_mean_size": 24.4}}}, {"quantity": "the threshold at 0 K of dissociative attachment, with the electron on what remains, in eV", "methods_and_checks": ["A threshold is the least energy that an electron has to bring for the parts at rest, with no barrier or resonance calculated, and a negative one means that the step gives out energy. Single points in PySCF, in a triple-zeta basis with diffuse functions (quadruple zeta for CCSD(T)), on ωB97X-D3(BJ) structures, with a shared spin–orbit shift and, unless the value is vertical, zero-point energy. A member may never have been made. Each ion has the lowest form that any start reached. Other isomers weren't searched for, and may lie lower. Thresholds of attachment aren't checked against measurements."], "members": [{"member": "e⁻ + RhHCl2 → RhHCl⁻ + Cl (X = H)", "note": "The methods disagree on the spin of RhHCl2: the singlet is lower in B2GP-PLYP-D3(BJ), by up to 0.03 eV. The relaxed RhHCl2 is taken as the triplet in every method.", "ωB97M-V": 0.63, "PBE0-D3(BJ)": 0.86, "r²SCAN-D4": 1.22, "B2GP-PLYP-D3(BJ)": 0.67, "CCSD(T)": 0.76}, {"member": "e⁻ + RhMeCl2 → RhMeCl⁻ + Cl (X = Me)", "note": "The methods disagree on the spin of RhMeCl2: the singlet is lower in B2GP-PLYP-D3(BJ), by up to 0.07 eV. The relaxed RhMeCl2 is taken as the triplet in every method.", "ωB97M-V": 0.72, "PBE0-D3(BJ)": 1.01, "r²SCAN-D4": 1.35, "B2GP-PLYP-D3(BJ)": 0.77, "CCSD(T)": 0.85}, {"member": "e⁻ + RhFCl2 → RhFCl⁻ + Cl (X = F)", "ωB97M-V": -1.07, "PBE0-D3(BJ)": -0.68, "r²SCAN-D4": -0.31, "B2GP-PLYP-D3(BJ)": -1.01, "CCSD(T)": -0.98}, {"member": "e⁻ + RhCl3 → RhCl2⁻ + Cl (X = Cl)", "note": "The methods disagree on the spin of RhCl3: the triplet is lower in PBE0-D3(BJ) and r²SCAN-D4, by up to 0.24 eV. The relaxed RhCl3 is taken as the singlet in every method. The methods disagree on the spin of RhCl3: the quintet is lower in r²SCAN-D4, by up to 0.02 eV. The relaxed RhCl3 is taken as the singlet in every method.", "ωB97M-V": -1.44, "PBE0-D3(BJ)": -1.17, "r²SCAN-D4": -0.87, "B2GP-PLYP-D3(BJ)": -1.22, "CCSD(T)": -1.32}, {"member": "e⁻ + RhCl2Br → RhClBr⁻ + Cl (X = Br)", "note": "The methods disagree on the spin of RhCl2Br: the triplet is lower in PBE0-D3(BJ) and r²SCAN-D4, by up to 0.27 eV. The relaxed RhCl2Br is taken as the singlet in every method. The methods disagree on the spin of RhCl2Br: the quintet is lower in r²SCAN-D4, by up to 0.03 eV. The relaxed RhCl2Br is taken as the singlet in every method.", "ωB97M-V": -1.44, "PBE0-D3(BJ)": -1.16, "r²SCAN-D4": -0.85, "B2GP-PLYP-D3(BJ)": -1.15, "CCSD(T)": -1.29}, {"member": "e⁻ + RhCl2(NH2) → RhCl(NH2)⁻ + Cl (X = NH2, amido)", "note": "The methods disagree on the spin of RhCl2(NH2): the triplet is lower in ωB97M-V, by up to 0.02 eV. The relaxed RhCl2(NH2) is taken as the singlet in every method.", "ωB97M-V": 0.24, "PBE0-D3(BJ)": 0.56, "r²SCAN-D4": 0.87, "B2GP-PLYP-D3(BJ)": 0.6, "CCSD(T)": 0.5}, {"member": "e⁻ + RhCl2(OH) → RhCl(OH)⁻ + Cl (X = OH, hydroxo)", "note": "The methods disagree on the spin of RhCl2(OH): the triplet is lower in r²SCAN-D4, by up to 0.03 eV. The relaxed RhCl2(OH) is taken as the singlet in every method.", "ωB97M-V": -0.38, "PBE0-D3(BJ)": -0.13, "r²SCAN-D4": 0.17, "B2GP-PLYP-D3(BJ)": -0.23, "CCSD(T)": -0.31}], "agreement": {"margin": 0.05, "all methods": {"on_each_member's_sign": {"agree": 6, "disagree": 1}, "on_each_pair's_order": {"agree": 20, "disagree": 0, "too_close_to_tell": 1}}, "PBE0-D3(BJ) against ωB97M-V": {"on_each_member's_sign": {"agree": 7, "disagree": 0}, "on_each_pair's_order": {"agree": 20, "disagree": 0, "too_close_to_tell": 1}, "mean_difference": 0.29, "mean_absolute_difference_as_percent_of_the_mean_size": 34.3, "mean_absolute_difference_in_changes_between_members_as_percent_of_their_mean_size": 5.4}, "r²SCAN-D4 against ωB97M-V": {"on_each_member's_sign": {"agree": 6, "disagree": 1}, "on_each_pair's_order": {"agree": 20, "disagree": 0, "too_close_to_tell": 1}, "mean_difference": 0.617, "mean_absolute_difference_as_percent_of_the_mean_size": 73.0, "mean_absolute_difference_in_changes_between_members_as_percent_of_their_mean_size": 6.6}, "B2GP-PLYP-D3(BJ) against ωB97M-V": {"on_each_member's_sign": {"agree": 7, "disagree": 0}, "on_each_pair's_order": {"agree": 20, "disagree": 0, "too_close_to_tell": 1}, "mean_difference": 0.167, "mean_absolute_difference_as_percent_of_the_mean_size": 19.8, "mean_absolute_difference_in_changes_between_members_as_percent_of_their_mean_size": 13.4}, "CCSD(T) against ωB97M-V": {"on_each_member's_sign": {"agree": 7, "disagree": 0}, "on_each_pair's_order": {"agree": 20, "disagree": 0, "too_close_to_tell": 1}, "mean_difference": 0.136, "mean_absolute_difference_as_percent_of_the_mean_size": 16.0, "mean_absolute_difference_in_changes_between_members_as_percent_of_their_mean_size": 5.9}}}]}